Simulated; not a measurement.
{"formula": "KCN", "space_group": "Pmmn", "property": "Bader charges", "method": {"name": "r²SCAN, with Bader's analysis of the density", "program": "our DFT code", "known_error": "In our tests on over 100 crystals, our DFT code's and VASP's mean charges of an element differed by 0.01 e in the median, and by about 0.3 e at most, in perchlorates, where our DFT code's match a calculation with all the electrons."}, "notes": ["A Bader charge is not an oxidation state: in a salt it's usually smaller, and in an alloy it also counts how the atoms share the space.", "Our own script averages the atoms' charges, and gives any maximum of the density on a bond between two like atoms of a non-metal or metalloid to those atoms.", "The remaining notes are on the crystal's structure and ground state.", "The gap in r²SCAN is typically 20 to 30% too narrow, by our tests."], "values": {"mean_charges_e": {"K": 0.87, "C": 0.7, "N": -1.57}, "mean_basin_volumes_Å3": {"K": 21.8, "C": 19.9, "N": 24.6}}, "structure": {"origin_choice": 2, "cell": {"a": 4.199, "b": 6.085, "c": 5.3}, "sites": [["K", "2a", 0.25, 0.25, 0.225], ["C", "2b", 0.25, 0.75, 0.3593], ["N", "2b", 0.25, 0.75, 0.1387]], "relaxed_in": "r²SCAN", "starting_structure": "a calculated one from the Materials Cloud three-dimensional crystals database, as copied in the data set Massive Atomic Diversity"}, "ground_state": {"method": "r²SCAN", "program": "our DFT code", "energy_above_hull_meV_per_atom": 121, "magnetic_order": "none"}, "notes_on_the_results": {"notes": ["The basins leave out 2% of the cell, where the density is under 0.001 electrons per bohr³."]}, "run_times": {"this_property": ["Our DFT code, r²SCAN single point with Bader charges (6 atoms, 280 k-points): 7 s on 4 vCPUs (AMD EPYC)."]}}